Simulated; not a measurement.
{"formula": "Sr3Ca7Pt4", "space_group": "C2/m", "property": "relaxed structure and formation energy", "method": {"name": "r²SCAN", "program": "our DFT code", "known_error": "On alloys and other crystals with few anions or none in our tests, it missed measured formation enthalpies by 0.05 eV per atom and volumes by 1.5% on average. Its competing phases and elements may have used any of our builds. Put on one zero, their energies agreed within 0.13 meV per atom in nine of ten, but about one magnetic run in fifty ended in another state."}, "notes": ["A learned potential took the relaxation's first steps, and DFT finished it. No distortion of lower symmetry was looked for, except any that an order of spins or orbitals brings, so the crystal may be unstable against one.", "The values with spin–orbit coupling rest on a further run, with no atom moved. All the others leave it out. In our tests on six compounds, our DFT code and VASP differed by 0.01 eV per atom on average in the coupling's effect on the formation energy.", "The hull is built from a list of measured and predicted phases of these elements, in the same method. Most of those were relaxed by a learned potential and then loosely by DFT, which in a few left the potential's cell as it was.", "In our tests the cohesive energies of 22 transition metals missed by 0.4 eV per atom on average, and a compound carries its elements' errors in proportion.", "The states at the Fermi level are averaged over about 0.1 eV.", "A label such as Sr1 counts that element's sites, in the structure's order.", "The formation energy is relative to fcc Sr (ferromagnetic in r²SCAN, unlike the real metal; the moments lower that metal by about 8 meV per Sr atom), fcc Ca and fcc Pt.", "Our list of phases has no other structure of this formula, so none was compared."], "structure": {"cell": {"a": 18.359, "b": 4.567, "c": 11.778, "beta": 121.34}, "sites": [["Sr", "2a", 0, 0, 0], ["Sr", "4i", 0.3086, 0, 0.2879], ["Ca", "2c", 0, 0, 0.5], ["Ca", "4i", 0.1735, 0, 0.4242], ["Ca", "4i", 0.3165, 0, 0.9734], ["Ca", "4i", 0.4906, 0, 0.7368], ["Pt", "4i", 0.111, 0, 0.8271], ["Pt", "4i", 0.3207, 0, 0.7204]], "relaxed_in": "r²SCAN", "before_relaxation": {"source": "a calculated one from the Alexandria database", "space_group": "C2/m", "cell": {"a": 18.535, "b": 4.592, "c": 11.767, "beta": 121.88}, "sites": [["Sr", "2a", 0, 0, 0], ["Sr", "4i", 0.3087, 0, 0.2903], ["Ca", "2c", 0, 0, 0.5], ["Ca", "4i", 0.1732, 0, 0.4254], ["Ca", "4i", 0.3164, 0, 0.9748], ["Ca", "4i", 0.4907, 0, 0.7342], ["Pt", "4i", 0.1117, 0, 0.8224], ["Pt", "4i", 0.3241, 0, 0.7241]]}}, "values": {"formation_energy_eV_per_atom": -0.615, "energy_above_hull_meV_per_atom": 97, "cohesive_energy_eV_per_atom": 3.66, "band_gap_eV": 0.0, "states_at_fermi_level_per_eV_per_atom": 0.59, "unenhanced_sommerfeld_coefficient_mJ_per_K2_per_mol_of_atoms": 1.39, "density_g_per_cm3": 5.21, "volume_Å3_per_atom": 30.12, "magnetic_order": "none", "formation_energy_with_spin_orbit_eV_per_atom": -0.585, "band_gap_with_spin_orbit_eV": 0.0, "states_at_fermi_level_with_spin_orbit_per_eV_per_atom": 0.6, "dimensions_of_bonding": 3, "is_polar": false, "nearest_neighbours_Å": {"Ca–Pt": 2.88, "Sr–Pt": 3.26}, "neighbours": {"Sr1": "6 Pt (2 at 3.55 and 4 at 3.95 Å), 10 Ca (4 at 3.78, 4 at 3.94 and 2 at 4.31 Å) and 2 Sr at 4.57 Å", "Sr2": "4 Pt (2 at 3.26 and 2 at 3.36 Å) and 9 Ca at 3.55 to 3.96 Å", "Ca1": "2 Pt at 3.29 Å (180° apart), 6 Ca (4 at 3.68 and 2 at 3.73 Å) and 4 Sr at 3.83 Å [distorted cuboctahedron]", "Ca2": "3 Pt (2 at 2.88 and 1 at 3.11 Å), 5 Ca (2 at 3.33, 2 at 3.46 and 1 at 3.73 Å) and 4 Sr (1 at 3.59, 2 at 3.96 and 1 at 4.31 Å)", "Ca3": "4 Pt (1 at 3.02, 2 at 3.04 and 1 at 3.23 Å), 3 Ca (1 at 3.41 and 2 at 3.63 Å) and 5 Sr (2 at 3.55, 1 at 3.78 and 2 at 3.94 Å)", "Ca4": "3 Pt (2 at 2.96 and 1 at 3.02 Å), 5 Ca (1 at 3.41, 2 at 3.46 and 2 at 3.68 Å) and 3 Sr (2 at 3.78 and 1 at 3.84 Å)", "Pt1": "6 Ca at 2.96 to 3.29 Å and 3 Sr (2 at 3.36 and 1 at 3.55 Å)", "Pt2": "5 Ca (2 at 2.88, 2 at 3.02 and 1 at 3.11 Å) and 4 Sr (2 at 3.26 and 2 at 3.95 Å)"}, "lowest_mixture_of_other_formulas": [{"formula": "Ca7Pt3", "space_group": "Pnma", "share_of_atoms": 0.714, "formation_energy_eV_per_atom": -0.769, "structure_is_by_analogy": true}, {"formula": "Sr3Pt", "space_group": "P6_322", "share_of_atoms": 0.286, "formation_energy_eV_per_atom": -0.571, "structure_is_from": "OQMD"}], "energy_above_that_mixture_meV_per_atom": 97}, "notes_on_the_results": {"notes": ["No moments survive from a start with parallel spins."]}, "run_times": {"relaxation_and_ground_state": ["The learned potential PET-MAD, first guess at the structure, which DFT may not use (14 atoms): 13 s on 4 vCPUs (AMD EPYC).", "Our DFT code, r²SCAN single point, 2 runs (14 atoms): 23 s (81 k-points, light settings) and 50 s (24 k-points, spin-polarised) on 4 vCPUs (Intel Xeon).", "Our DFT code, r²SCAN single point, 2 runs (14 atoms): 14 s (81 k-points, spin-polarised, light settings) and 15 s (240 k-points) on 16 vCPUs (Intel Xeon).", "Our DFT code, r²SCAN relaxation (14 atoms, 96 k-points, 6 steps): 18 s on 16 vCPUs (Intel Xeon).", "Our DFT code, r²SCAN single point with band energies (14 atoms, 120 k-points, bands at 168 k-points): 31 s on 16 vCPUs (Intel Xeon).", "Our DFT code, r²SCAN single point with density of states (14 atoms, 54 k-points, 432-point k-mesh for the density of states): 20 s on 16 vCPUs (Intel Xeon).", "Our DFT code, r²SCAN+SOC single point with density of states (14 atoms, 54 k-points, 432-point k-mesh for the density of states): 67 s on 16 vCPUs (Intel Xeon).", "Together these used 50 vCPU-minutes."]}}